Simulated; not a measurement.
{"formula": "Ta2Rh9Zn", "space_group": "P4/mmm", "property": "relaxed structure and formation energy", "method": {"name": "r²SCAN", "program": "dft", "known_error": "On alloys and other crystals with few anions or none in our tests, it missed measured formation enthalpies by 0.05 eV per atom and volumes by 1.5% on average. Its competing phases and elements may have used any of our builds. Put on one zero, their energies agreed within 0.13 meV per atom in nine of ten, but about one magnetic run in fifty ended in another state."}, "notes": ["A learned potential took the relaxation's first steps, and DFT finished it. No distortion of lower symmetry was looked for, except any that an order of spins or orbitals brings, so the crystal may be unstable against one.", "The values with spin–orbit coupling rest on a further run, with no atom moved. All the others leave it out.", "The hull is built from a list of measured and predicted phases of these elements, in the same method. Most of those were relaxed by a learned potential and then loosely by DFT, which in a few left the potential's cell as it was.", "In our tests the cohesive energies of 22 transition metals missed by 0.4 eV per atom on average, and a compound carries its elements' errors in proportion.", "The states at the Fermi level are averaged over about 0.1 eV.", "A label such as Rh1 counts that element's sites, in the structure's order.", "The formation energy is relative to bcc Ta, fcc Rh and hcp Zn.", "Our list of phases has no other structure of this formula, so none was compared."], "values": {"formation_energy_eV_per_atom": -0.484, "energy_above_hull_meV_per_atom": 21, "cohesive_energy_eV_per_atom": 6.01, "band_gap_eV": 0.0, "states_at_fermi_level_per_eV_per_atom": 0.68, "unenhanced_sommerfeld_coefficient_mJ_per_K2_per_mol_of_atoms": 1.6, "density_g_per_cm3": 13.18, "volume_Å3_per_atom": 14.21, "magnetic_order": "none", "formation_energy_with_spin_orbit_eV_per_atom": -0.483, "band_gap_with_spin_orbit_eV": 0.0, "states_at_fermi_level_with_spin_orbit_per_eV_per_atom": 0.69, "dimensions_of_bonding": 3, "is_polar": false, "nearest_neighbours_Å": {"Ta–Rh": 2.68, "Rh–Rh": 2.71, "Rh–Zn": 2.71}, "neighbours": {"Ta": "12 Rh (4 at 2.68, 4 at 2.72 and 4 at 2.76 Å) [cuboctahedron]", "Rh1": "8 Rh at 2.71 Å and 4 Zn at 2.72 Å [cuboctahedron]", "Rh2": "8 Rh (4 at 2.71 and 4 at 2.72 Å) and 4 Ta at 2.76 Å [cuboctahedron]", "Rh3": "8 Rh (4 at 2.71 and 4 at 2.72 Å) and 4 Ta at 2.72 Å [cuboctahedron]", "Rh4": "2 Ta at 2.68 Å, 8 Rh (2 at 2.71 and 6 at 2.72 Å) and 2 Zn at 2.71 Å [cuboctahedron]", "Zn": "12 Rh (8 at 2.71 and 4 at 2.72 Å) [cuboctahedron]"}, "shortest_distances_of_other_pairs_Å": {"Ta–Zn": 3.77, "Ta–Ta": 3.85, "Zn–Zn": 3.85}, "lowest_mixture_of_other_formulas": [{"formula": "TaRh3", "space_group": "Pm-3m", "share_of_atoms": 0.6, "formation_energy_eV_per_atom": -0.649, "structure_is_from": "the Materials Project"}, {"formula": "TaRh6Zn5", "space_group": "Cmmm", "share_of_atoms": 0.2, "formation_energy_eV_per_atom": -0.58, "structure_is_from": "Alexandria"}, {"formula": "Rh", "share_of_atoms": 0.2}], "energy_above_that_mixture_meV_per_atom": 21}, "structure": {"cell": {"a": 3.852, "c": 11.489}, "sites": [["Ta", "2g", 0, 0, 0.3281], ["Rh", "1c", 0.5, 0.5, 0], ["Rh", "2e", 0, 0.5, 0.5], ["Rh", "2h", 0.5, 0.5, 0.3337], ["Rh", "4i", 0, 0.5, 0.1663], ["Zn", "1a", 0, 0, 0]], "relaxed_in": "r²SCAN", "before_relaxation": {"source": "a calculated one from the Alexandria database", "space_group": "P4/mmm", "cell": {"a": 3.888, "c": 11.609}, "sites": [["Ta", "2g", 0, 0, 0.3281], ["Rh", "1c", 0.5, 0.5, 0], ["Rh", "2e", 0, 0.5, 0.5], ["Rh", "2h", 0.5, 0.5, 0.3338], ["Rh", "4i", 0, 0.5, 0.1667], ["Zn", "1a", 0, 0, 0]]}}, "notes_on_the_results": {"notes": ["No lower state came from starting with parallel or opposed spins."]}, "run_times": {"relaxation_and_ground_state": ["The learned potential PET-MAD, first guess at the structure, which DFT may not use (12 atoms): 15 s on 4 vCPUs (AMD EPYC).", "r²SCAN single point, 9 runs (12 atoms): from 17 s (243 k-points, light settings) to 43 s (243 k-points, spin-polarised, light settings) on 4 vCPUs (Intel Xeon), summing to 4.3 min.", "r²SCAN single point, 3 runs (24 atoms, spin-polarised, light settings): from 10 s (98 k-points) to 22 s (100 k-points) on 16 vCPUs, summing to 45 s.", "r²SCAN relaxation (12 atoms, 256 k-points, 5 steps): 12 s on 16 vCPUs (Intel Xeon).", "r²SCAN single point with band energies (12 atoms, 256 k-points, bands at 126 k-points): 13 s on 16 vCPUs (AMD EPYC).", "r²SCAN single point with density of states (12 atoms, 128 k-points, 1,024-point k-mesh for the density of states): 43 s on 4 vCPUs (Intel Xeon).", "r²SCAN+SOC single point with density of states (12 atoms, 128 k-points, 1,024-point k-mesh for the density of states): 44 s on 16 vCPUs (Intel Xeon).", "Together these used 52 vCPU-minutes."]}}